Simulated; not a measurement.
{"formula": "Ba4SrAu4", "space_group": "C2/m", "property": "Bader charges", "method": {"name": "r²SCAN, with Bader's analysis of the density", "program": "our DFT code", "known_error": "In our tests on over 100 crystals, our DFT code's and VASP's mean charges of an element differed by 0.01 e in the median, and by about 0.3 e at most, in perchlorates, where our DFT code's match a calculation with all the electrons."}, "notes": ["Sites are numbered by element in the order of the structure's list, and are given only where an element's atoms differ by 0.05 e or more.", "A Bader charge is not an oxidation state: in a salt it's usually smaller, and in an alloy it also counts how the atoms share the space.", "Our own script averages the atoms' charges, and gives any maximum of the density on a bond between two like atoms of a non-metal or metalloid to those atoms.", "Electrons between the atoms, as in an electride, count as an atom's unless the density has a maximum there.", "The values leave out spin–orbit coupling."], "values": {"mean_charges_e": {"Ba": 1.08, "Sr": 1.39, "Au": -1.43}, "charges_of_unlike_sites_e": {"Ba1": 1.16, "Ba2": 1.0, "Au1": -1.45, "Au2": -1.4}, "mean_basin_volumes_Å3": {"Ba": 38.6, "Sr": 21.6, "Au": 46.0}}, "structure": {"cell": {"a": 15.488, "b": 4.685, "c": 11.437, "beta": 119.89}, "sites": [["Ba", "4i", 0.2013, 0, 0.8094], ["Ba", "4i", 0.3917, 0, 0.6078], ["Sr", "2a", 0, 0, 0], ["Au", "4i", 0.2024, 0, 0.2935], ["Au", "4i", 0.4066, 0, 0.0989]], "relaxed_in": "r²SCAN", "starting_structure": "a calculated one from the Alexandria database"}, "ground_state": {"method": "r²SCAN", "program": "our DFT code", "energy_above_hull_meV_per_atom": 36, "magnetic_order": "none"}, "run_times": {"this_property": ["Our DFT code, r²SCAN single point with Bader charges (9 atoms, 288 k-points): 15 s on 16 vCPUs (AMD EPYC)."]}}